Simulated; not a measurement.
{"formula": "FeAl2", "space_group": "Fddd", "property": "refractive index and optical absorption", "method": {"name": "r²SCAN by independent particles, moved to HSE06's gap, without excitons, local fields, phonons or spin–orbit coupling", "program": "dft", "known_error": "We have no test on magnets, and in our tests on 54 other crystals with direct gaps over 1.2 eV, it missed the refractive index measured below the gap by 3% on average."}, "notes": ["In a magnet one shift for all transitions is crude, and those within an ion's own shell, which colour many such crystals, are missing.", "HSE06 can open a false gap in a magnetic chalcogenide, pnictide or intermetallic compound of V, Cr, Fe, Co or Ni that is really a metal, or make a real gap far too wide: in one of our tests three times the measured one.", "The onsets share the error of HSE06's gap. In our tests on 44 magnetic insulators of 3d metals, HSE06 missed the measured gap, mostly an edge of absorption, by 0.7 eV on average, and was usually too wide.", "Coordinates of k are in the reciprocal axes of the conventional cell.", "The remaining notes are on the crystal's structure and ground state.", "r²SCAN puts the magnetic metals Cr, Fe and Co too low in energy beside many of their compounds, so one that has been made can seem unstable, most of all where that element is among its competing phases.", "In an intermetallic compound, boride, carbide or silicide of a transition metal, the gap in r²SCAN can be too wide as well as too narrow.", "r²SCAN can choose the wrong magnetic order, or give one to a crystal that really has none."], "values": {"refractive_index_at_long_wavelengths": 5.09, "electronic_permittivity": 25.9, "refractive_index_at_589_nm": 5.03, "refractive_index_at_589_nm_by_polarisation": {"along a": 4.75, "along b": 5.37, "along c": 4.95}, "birefringence_at_long_wavelengths": 0.25, "birefringence_at_589_nm": 0.62, "abbe_number": null, "onset_of_direct_absorption_at_1_per_μm_eV": 0.91, "onset_above_band_gap_eV": 0.58, "onset_of_direct_absorption_at_10_per_μm_eV": 1.26, "direct_absorption_at_589_nm_per_μm": 52, "efficiency_of_an_ideal_solar_cell_0.5_μm_thick_by_direct_absorption_percent": 4.8}, "measured": ["Measured on FeAl2 (P-1): refractive index 1.8 (at 505 nm, interference layer reflectometry).", "Measured on FeAl2 (P-1): refractive index 1.74 (at 515 nm, interference layer reflectometry)."], "structure": {"origin_choice": 2, "cell": {"a": 4.653, "b": 7.807, "c": 8.612}, "sites": [["Fe", "8a", 0.125, 0.125, 0.125], ["Al", "16f", 0.125, 0.4511, 0.125]], "relaxed_in": "r²SCAN", "starting_structure": "a calculated one from the Alexandria database"}, "ground_state": {"method": "r²SCAN", "program": "dft", "energy_above_hull_meV_per_atom": 26, "magnetic_order": "antiferromagnetic"}, "notes_on_the_results": {"notes": ["Every transition is moved up by 0.13 eV, which makes the least direct gap 0.91 eV, as in HSE06. The band gap in HSE06 is 0.34 eV, and without phonons nothing is absorbed between the two.", "The transition across r²SCAN's least direct gap, at a point near k = (0.05, 1, 0.43), is weak: its Kane energy 2|p|²/m is 0.52 eV, as a mean over polarisations (0.06 along a, 0.02 along b and 1.5 along c). No transition at that point up to 3.0 eV higher has a mean Kane energy of 1 eV.", "Some polarisation reaches 1 per μm at 0.91 eV, and at 1.00 eV all of them do, a spread of 0.08 eV. By axis, it is first reached at 0.93 eV along a, 1.00 eV along b and 0.91 eV along c.", "Up to 8 eV, the mean ε₂, smoothed, has peaks of 25 at 1.5 eV and 29 at 2.7 eV.", "Light of 589 nm lies above the direct gap, so the index there is the real part of a complex one, which we haven't tested and which can change fast with the wavelength. The mean index doesn't rise from 656 nm to 486, where it is 4.99 and 4.91, so it has no Abbe number.", "Sunlight (AM1.5G) offers 68.2 mA/cm² above the band gap of 0.34 eV, of which a film 500 nm thick on a mirror, with no reflection at its front, absorbs 52.0 by direct transitions. With only the radiative loss of a perfect absorber with that gap, a film's efficiency would be 4.8%.", "The remaining notes are on the crystal's structure and ground state.", "The crystal lies 26 meV per atom above another structure of this formula, one built by analogy with a form of RuAl₂, in space group I4/mmm."]}, "run_times": {"this_property": ["HSE06 single point with band energies (6 atoms, 105 k-points, bands at 7 k-points, spin-polarised): 17 s on 16 vCPUs (AMD EPYC).", "HSE06 single point (6 atoms, 105 k-points, spin-polarised): 37 s on 16 vCPUs (AMD EPYC).", "r²SCAN single point with independent-particle optics, 2 runs (6 atoms, 8×8×8 k-mesh, spin-polarised): 52 s (1 k-point for the optics, 19 empty bands) and 3.3 min (28 empty bands) on 4 vCPUs (AMD EPYC).", "Together these used 31 vCPU-minutes."]}}